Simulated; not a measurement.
{"formula": "BaCu5Al2", "space_group": "Immm", "property": "optical response and colour of a metal", "method": {"name": "r²SCAN", "program": "dft", "known_error": "In our tests on 21 metals, its reflectance near 633 nm missed the measured one by 4 percentage points in the median, but by 19 to 28 in copper, TiN and AuAl₂, and in an earlier test by 38 in VN."}, "notes": ["The spectrum is that of independent particles, without local fields or spin–orbit coupling. The free electrons' damping isn't calculated, but taken as 0.1 eV. The transitions between bands are smeared by 0.1 eV, and their lifetimes, which would smooth peaks and dips, are left out.", "A reflectance is a flat surface's at normal incidence, and the colour is that of its mirror reflection in daylight. They and ε are means over polarisations. The film is free-standing and has that mean ε, and the sunlight is AM1.5G. The sphere is far smaller than the wavelength, and a value for a range is a mean over photon energy.", "r²SCAN puts the filled d bands of Cu too high, so any transitions from them begin too low, in a true metal by some tenths of an eV.", "The lowest plasmon is taken as the first energy at which ε₁ rises through zero with an ε₂ under 2, or under 5 if that zero is sharp. The strongest peak of energy loss can lie far higher. Over 8 eV ε₁ often grazes zero, so the plasmon can be many eV wide, and another zero could have counted. Its energy hasn't been tested against measurement."], "structure": {"cell": {"a": 4.082, "b": 6.675, "c": 10.233}, "sites": [["Ba", "2a", 0, 0, 0], ["Cu", "2d", 0.5, 0, 0.5], ["Cu", "8l", 0, 0.1771, 0.3666], ["Al", "4j", 0.5, 0, 0.2635]], "relaxed_in": "r²SCAN", "starting_structure": "a guess, made by putting other elements into a known structure and scaling its cell"}, "values": {"unscreened_plasma_energy_of_free_electrons_eV": 5.27, "least_unscreened_plasma_energy_over_polarisations_eV": 4.08, "polarisation_of_plasmon_and_onset": "along a", "lowest_plasmon_eV": 11.34, "interband_onset_eV": null, "reflectance_percent": {"450 nm": 56, "550 nm": 73, "633 nm": 81, "650 nm": 81}, "permittivity_at_633_nm": {"ε1": -17, "ε2": 9.4}, "interband_ε2": {"0.5 eV": 80, "0.75 eV": 59, "1 eV": 44, "1.25 eV": 37, "1.5 eV": 28, "2 eV": 8.4, "3 eV": 7.1, "5 eV": 5.7}, "plasmonic_quality_−ε1/ε2_at_633_nm": 1.9, "colour_CIELAB": {"L*": 88, "a*": 2, "b*": 14, "C*": 15}, "sunlight_absorbed_by_an_opaque_piece_percent": 26, "daylight_through_a_10_nm_film_percent": 41, "width_of_hyperbolic_range_eV": 0.0, "absorption_of_a_small_sphere_in_water_um2_per_um3": {"400 to 700 nm": 26, "700 to 1350 nm": 2.7}, "mean_interband_ε2_from_800_to_2500_nm": 48}, "ground_state": {"method": "r²SCAN", "program": "dft", "energy_above_hull_meV_per_atom": 219, "magnetic_order": "none"}, "notes_on_the_results": {"notes": ["The free electrons' plasma energy is 5.27 eV (6.2 along a, 5.4 along b and 4.1 along c). The plasmon is given for light polarised along a, where the crystal conducts best. With the transitions between bands, the lowest plasmon lies at 11.34 eV, where that polarisation's ε₁ rises through zero and ε₂, with the free electrons' part, is 1.1.", "For light polarised along a, the ε₂ of the transitions between bands is already over 1 at 0.3 eV, the lowest energy that is looked at, so no onset is given. A clear window, in which it stays under 1 just above the plasmon, is looked for only where the plasmon lies under 5 eV.", "At 633 nm, depending on the polarisation, it reflects 83% along a, 81% along b and 78% along c, a contrast of 5 points.", "The absorption of a small sphere of it in water has no strong, clear peak between 0.5 and 5 eV, but rises to 91 μm² per μm³ by 5 eV. The sphere's plasmon needs ε₁ near −3.5 and a small ε₂."]}, "run_times": {"this_property": ["r²SCAN single point with independent-particle optics (8 atoms, 540 k-points, 270-point k-mesh for the optics, 105 bands, k·p interpolation between the k-points): 1.8 min on 4 vCPUs (Intel Xeon)."]}}